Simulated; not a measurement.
{"formula": "GaSn", "space_group": "Pmmn", "property": "orbital make-up of the electronic states", "method": {"name": "r²SCAN, with Löwdin's projections of the states", "program": "our DFT code", "known_error": "In our tests on 61 crystals, our DFT code and VASP agreed within 0.05 eV on a centre and 1 point on a share nine times in ten, but another choice of orbitals often changes a share by 10 to 60% of itself, and typically moves a centre by 0.1 eV, or by 0.3 for an early metal's d and 0.7 for a metal's p."}, "notes": ["Our DFT code projects the states on free atoms' orbitals, made orthogonal by Löwdin's method, and our own script averages over energy, so counts and shares are approximate.", "A shell's centre is the mean energy of the middle 80% of its filled states, over all its element's atoms, and its marks are the means around their 10% and 90% points. Its count includes its share of the bonds, so a formally empty shell has one too.", "Energies are from the Fermi level, and states are counted down to −17 eV. A shell may have gaps between its marks, so its centre is a mean and needn't be a level. Weight in a distant band can pull a mark far out, and the centre too.", "Densities of states are of both spins, and are converged to about 5%, except beside narrow peaks and in dips. Those at the Fermi level are averaged over about 0.1 eV, so beside a steep edge they take in its tail.", "The rest of the states lies in shells that aren't named, such as most elements' outer s, or in no orbital, as between the atoms.", "These states are calculated without spin–orbit coupling, which would split Sn 5p.", "The remaining notes are on the crystal's structure and ground state.", "r²SCAN puts grey tin, the reference for Sn, about 0.1 eV per atom too far below white tin, the metal (against the real difference in Mehl et al., arXiv:2010.07168). So a metal's formation energy can be about 0.1 eV too high for each Sn atom, as our fit to measured intermetallics also finds, with a wide scatter. That changes its energy above the hull only where elemental Sn is a competing phase."], "structure": {"origin_choice": 2, "cell": {"a": 3.421, "b": 3.893, "c": 7.023}, "sites": [["Ga", "2a", 0.25, 0.25, 0.103], ["Sn", "2a", 0.25, 0.25, 0.6861]], "relaxed_in": "r²SCAN", "starting_structure": "a calculated one from the Alexandria database"}, "values": {"filled_shells": {"Ga 4s": {"electrons_per_atom": 1.3, "centre_eV": -5.5, "lower_mark_eV": -10.1, "upper_mark_eV": -1.5}, "Ga 4p": {"electrons_per_atom": 1.9, "centre_eV": -4.33, "lower_mark_eV": -9.4, "upper_mark_eV": -0.7}, "Sn 5s": {"electrons_per_atom": 1.6, "centre_eV": -6.25, "lower_mark_eV": -9.8, "upper_mark_eV": -1.6}, "Sn 5p": {"electrons_per_atom": 2.2, "centre_eV": -3.16, "lower_mark_eV": -7.9, "upper_mark_eV": -0.6}}, "states_at_the_fermi_level_per_eV_per_atom": 0.41, "mean_states_per_eV_per_atom_in_ranges_from_the_fermi_level": {"−1.5 to 0 eV": 0.45, "−0.3 to 0 eV": 0.41, "0 to 0.3 eV": 0.41, "0 to 1.5 eV": 0.43}, "shares_at_the_fermi_level_percent": {"Sn 5p": 44, "Ga 4p": 34, "Ga 4s": 11, "Sn 5s": 8, "the rest": 3}, "states_at_the_fermi_level_per_eV_per_atom_of_its_element": {"Ga 4s": 0.092, "Ga 4p": 0.28, "Sn 5s": 0.068, "Sn 5p": 0.36}}, "ground_state": {"method": "r²SCAN", "program": "our DFT code", "energy_above_hull_meV_per_atom": 197, "magnetic_order": "none"}, "notes_on_the_results": {"notes": ["Within 1.5 eV of the Fermi level the density of states, per eV and atom and averaged over about 0.1 eV, is highest (0.49) at −0.95 eV. Within 1.5 eV of the Fermi level it is lowest (0.40) at +0.05 eV."]}, "run_times": {"this_property": ["Our DFT code, r²SCAN single point with density of states (4 atoms, 450 k-points, 3,230-point k-mesh for the density of states): 53 s on 4 vCPUs (Intel Xeon)."]}}